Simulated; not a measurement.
{"formula": "LiCa2CuH6", "space_group": "Fm-3m", "property": "spin–orbit splittings at the band edges", "method": {"name": "r²SCAN with spin–orbit coupling", "program": "dft", "known_error": "In our tests on 11 semiconductors with no atom heavier than tellurium, r²SCAN's split-off energies were typically 5% under the measured ones (in Carrier and Wei, arXiv:cond-mat/0403409), while its gaps are usually too narrow, and its spin splittings have had only one test against measurement (Sakano et al., arXiv:1205.3005)."}, "notes": ["The bands, and so the gap, were made self-consistent with spin–orbit coupling, with no atom moved.", "The crystal has an inversion, which with time reversal keeps every level twofold, so no band's spins are split."], "caution": "The crystal's structure or ground state is in some doubt; see the notes after the results.", "structure": {"cell": {"a": 7.218}, "sites": [["Li", "4a", 0, 0, 0], ["Ca", "8c", 0.25, 0.25, 0.25], ["Cu", "4b", 0.5, 0.5, 0.5], ["H", "24e", 0.2548, 0, 0]], "relaxed_in": "r²SCAN", "starting_structure": "a calculated one from the Open Quantum Materials Database"}, "values": {"r²SCAN_gap_without_the_coupling_eV": 0.48, "r²SCAN_gap_with_the_coupling_eV": 0.48, "valence_top_at": "X", "conduction_bottom_at": "X", "valence_spin_splitting_meV": 0, "valence_spin_splitting_coefficient_α_eV_Å": 0, "conduction_spin_splitting_meV": 0, "conduction_spin_splitting_coefficient_α_eV_Å": 0}, "ground_state": {"method": "r²SCAN", "program": "dft", "energy_above_hull_meV_per_atom": 48, "magnetic_order": "none"}, "notes_on_the_results": {"notes": ["Without the coupling, neither edge is a threefold level that lies clear of the other bands, so no split-off energy is given.", "The remaining notes are on the crystal's structure and ground state.", "In r²SCAN, a gap as narrow as this crystal's is often half the real one, or less."]}, "run_times": {"this_property": ["r²SCAN+SOC single point with band energies (10 atoms, 6×6×6 k-mesh, with a search for the band edges over many further k-points): 6 s on 16 vCPUs (Intel Xeon)."]}}